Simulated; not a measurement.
{"formula": "NaBaAsF6", "space_group": "P312", "property": "relaxed structure and formation energy", "method": {"name": "r²SCAN", "program": "dft", "known_error": "On oxides and halides in our tests, it missed measured formation enthalpies by 0.07 eV per atom and volumes by 1% on average. Its competing phases and elements may have used any of our builds. Put on one zero, their energies agreed within 0.13 meV per atom in nine of ten, but about one magnetic run in fifty ended in another state."}, "notes": ["A learned potential took the relaxation's first steps, and DFT finished it. No distortion of lower symmetry was looked for, except any that an order of spins or orbitals brings, so the crystal may be unstable against one.", "The hull is built from a list of measured and predicted phases of these elements, in the same method. Most of those were relaxed by a learned potential and then loosely by DFT, which in a few left the potential's cell as it was.", "The formation energy is relative to bcc Na, bcc Ba, black As (not its usual form) and F₂ molecules.", "Our list of phases has no other structure of this formula, so none was compared.", "The gap of a halide in r²SCAN is typically 25 to 35% too narrow, by our tests."], "structure": {"cell": {"a": 5.705, "c": 5.519}, "sites": [["Na", "1a", 0, 0, 0], ["Ba", "1d", "1/3", "2/3", 0.5], ["As", "1e", "2/3", "1/3", 0], ["F", "6l", 0.361, 0.0448, 0.7886]], "relaxed_in": "r²SCAN", "before_relaxation": {"source": "a calculated one from the Alexandria database", "space_group": "P312", "cell": {"a": 5.801, "c": 5.562}, "sites": [["Na", "1a", 0, 0, 0], ["Ba", "1d", "1/3", "2/3", 0.5], ["As", "1e", "2/3", "1/3", 0], ["F", "6l", 0.3641, 0.045, 0.7886]]}}, "values": {"formation_energy_eV_per_atom": -2.955, "energy_above_hull_meV_per_atom": 116, "cohesive_energy_eV_per_atom": 4.21, "band_gap_eV": 4.95, "gap_is_direct": false, "least_direct_gap_eV": 4.98, "density_g_per_cm3": 3.73, "volume_Å3_per_atom": 17.29, "magnetic_order": "none", "dimensions_of_bonding": 3, "is_polar": false, "nearest_neighbours_Å": {"As–F": 2.06, "Na–F": 2.27, "Ba–F": 2.62}, "neighbours": {"Na": "6 F at 2.27 Å [NaF₆ octahedron, angles 76 to 96°]", "Ba": "6 F at 2.62 Å [BaF₆ octahedron, angles 87 to 97°]", "As": "6 F at 2.06 Å [AsF₆ octahedron, angles 86 to 92°]", "F": "1 As at 2.06 Å, 1 Na at 2.27 Å and 1 Ba at 2.62 Å"}, "lowest_mixture_of_other_formulas": [{"formula": "NaAsF4", "space_group": "P2_1/c", "share_of_atoms": 0.667, "formation_energy_eV_per_atom": -2.515, "structure_is_by_analogy": true}, {"formula": "BaF2", "space_group": "Fm-3m", "share_of_atoms": 0.333, "formation_energy_eV_per_atom": -4.183, "structure_is_from": "the Materials Project"}], "energy_above_that_mixture_meV_per_atom": 116}, "notes_on_the_results": {"notes": ["Through its 6 F, Na shares edges with 3 As, and corners with 6 Ba. Through its 6 F, Ba shares corners with 6 Na and 6 As. Through its 6 F, As shares edges with 3 Na, and corners with 6 Ba.", "No moments survive from a start with parallel spins.", "The band gap is indirect, from a point near k = (0.34, 0.33, 0.21) to A. The least direct gap lies at A. Here k is in the reciprocal axes of the conventional cell."]}, "run_times": {"relaxation_and_ground_state": ["The learned potential PET-MAD, first guess at the structure, which DFT may not use (9 atoms): 10 s on 4 vCPUs (AMD EPYC).", "r²SCAN single point, 2 runs (9 atoms): 12 s (4×4×4 k-mesh, spin-polarised) and 14 s (7×7×7 k-mesh) on 4 vCPUs (Intel Xeon).", "r²SCAN relaxation (9 atoms, 4×4×4 k-mesh, 5 steps): 15 s on 4 vCPUs (Intel Xeon).", "r²SCAN single point with band energies, 3 runs (9 atoms, 4×4×4 k-mesh): from 12 s (bands at 21 k-points) to 16 s (bands at 67 k-points) on 4 vCPUs (Intel Xeon), summing to 43 s.", "Together these used 6.3 vCPU-minutes."]}}